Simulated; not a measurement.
{"formula": "AgF3", "space_group": "Pnma", "property": "phonon spectrum", "method": {"name": "harmonic phonons by finite displacements in r²SCAN", "program": "The DFT code for the forces and phonopy 4.13 for the interpolation, with our own scripts for the force constants and sums", "known_error": "In our tests of r²SCAN on magnetic insulators, mostly with a U, the highest optical frequency at Γ, without any longitudinal shift, was typically 1% from the measured one and at worst 35% (17 crystals), and the entropy, which lacks the spins' part, up to 22% too low (4)."}, "notes": ["The force constants are from frozen waves at 8 distinct wavevectors, on a superlattice that is at least 11 Å across.", "The LO–TO splitting is from Born charges and ε∞ found by perturbation theory with PBEsol+U, on the crystal as relaxed in PBEsol+U, with a U of 5 eV on Ag, so the longitudinal modes and the highest frequency are less sure than the rest.", "The optical frequencies at Γ are without the shift of the longitudinal modes.", "The sums over the modes are given whether or not the crystal survives to each temperature, and leave out anharmonicity, thermal expansion and the spins' part.", "An instability between the calculated wavevectors could be missed, as could a weak one to a uniform strain.", "The Debye temperature is that of a Debye spectrum with the same mean frequency, and can lie far from the usual one, which rests on the sound waves.", "The dispersion's lines are in the reciprocal axes of the conventional cell, and run from Γ up to the wave that doubles the primitive cell. A point with * is interpolated, which is least sure for the lowest branches, and can make a real mode imaginary. At ζ = 0 the longitudinal modes have their shift for that direction.", "Wavevectors q are in the reciprocal axes of the conventional cell.", "The remaining notes are on the crystal's structure and ground state.", "r²SCAN can choose the wrong magnetic order, or give one to a crystal that really has none."], "caution": "The crystal's structure or ground state is in some doubt; see the notes after the results.", "values": {"has_imaginary_modes": false, "highest_frequency_cm-1": 555, "optical_frequencies_at_gamma_cm-1": [62, 64, 68, 69, 81, 99, 122, 137, 140, 141, 143, 151, 156, 160, 162, 171, 172, 172, 176, 180, 185, 190, 192, 200, 204, 210, 213, 281, 281, 281, 292, 293, 309, 366, 367, 373, 374, 384, 384, 517, 519, 520, 521, 521, 522], "highest_longitudinal_frequency_at_gamma_cm-1": 555, "frequencies_at_zone_boundary_cm-1": {"q = (0, 1/2, 0)": [33, 33, 35, 35, 68, 68, 98, 98, 105, 105, 141, 141, 144, 144, 151, 151, 160, 160, 174, 174, 179, 179, 184, 184, 195, 195, 208, 208, 229, 229, 252, 252, 287, 287, 290, 290, 371, 371, 382, 382, 474, 474, 478, 478, 520, 520, 521, 521], "q = (1/2, 0, 0)": [48, 48, 73, 73, 102, 102, 103, 103, 113, 113, 133, 133, 133, 133, 154, 154, 161, 161, 167, 167, 174, 174, 178, 178, 202, 202, 228, 228, 237, 237, 242, 242, 252, 252, 295, 295, 371, 371, 462, 462, 469, 469, 484, 484, 486, 486, 519, 519], "q = (0, 0, 1/2)": [49, 49, 79, 79, 97, 97, 98, 98, 105, 105, 131, 131, 131, 131, 154, 154, 157, 157, 177, 177, 178, 178, 187, 187, 194, 194, 228, 228, 237, 237, 237, 237, 256, 256, 296, 296, 372, 372, 463, 463, 470, 470, 484, 484, 485, 485, 518, 518], "q = (1/2, 0, 1/2)": [63, 63, 63, 63, 80, 80, 99, 99, 120, 120, 136, 136, 137, 137, 148, 148, 152, 152, 167, 167, 174, 174, 179, 179, 188, 188, 191, 191, 209, 209, 292, 292, 292, 292, 309, 309, 365, 365, 369, 369, 383, 383, 518, 518, 519, 519, 520, 520], "q = (1/2, 1/2, 1/2)": [73, 73, 73, 73, 95, 95, 95, 95, 122, 122, 122, 122, 143, 143, 143, 143, 159, 159, 159, 159, 182, 182, 182, 182, 192, 192, 192, 192, 239, 239, 239, 239, 301, 301, 301, 301, 370, 370, 370, 370, 474, 474, 474, 474, 520, 520, 520, 520], "q = (0, 1/2, 1/2)": [74, 74, 88, 88, 89, 89, 104, 104, 113, 113, 126, 126, 133, 133, 144, 144, 156, 156, 174, 174, 178, 178, 190, 190, 226, 226, 233, 233, 235, 235, 237, 237, 254, 254, 254, 254, 464, 464, 465, 465, 466, 466, 467, 467, 491, 491, 491, 491], "q = (1/2, 1/2, 0)": [82, 82, 82, 82, 99, 99, 99, 99, 117, 117, 117, 117, 144, 144, 144, 144, 164, 164, 164, 164, 180, 180, 180, 180, 232, 232, 232, 232, 238, 238, 238, 238, 251, 251, 251, 251, 465, 465, 465, 465, 466, 466, 466, 466, 491, 491, 491, 491]}, "dispersion_cm-1": {"(ζ, 0, 0)": {"ζ = 0": [0, 0, 0, 62, 64, 68, 69, 81, 99, 122, 137, 140, 141, 143, 152, 156, 160, 162, 171, 172, 172, 176, 180, 185, 190, 192, 202, 204, 210, 213, 281, 281, 281, 292, 293, 309, 366, 367, 373, 374, 384, 384, 517, 519, 520, 521, 522, 555], "ζ = 1/4*": [23, 40, 47, 76, 76, 86, 86, 88, 107, 113, 133, 134, 151, 151, 154, 156, 157, 158, 166, 168, 173, 177, 181, 185, 193, 197, 206, 211, 218, 221, 262, 262, 275, 278, 286, 304, 368, 375, 402, 411, 421, 424, 506, 508, 514, 518, 519, 537], "ζ = 1/2": [48, 48, 73, 73, 102, 102, 103, 103, 113, 113, 133, 133, 133, 133, 154, 154, 161, 161, 167, 167, 174, 174, 178, 178, 202, 202, 228, 228, 237, 237, 242, 242, 252, 252, 295, 295, 371, 371, 462, 462, 469, 469, 484, 484, 486, 486, 519, 519]}, "(0, ζ, 0)": {"ζ = 0": [0, 0, 0, 62, 64, 68, 69, 81, 99, 122, 137, 140, 141, 143, 151, 156, 160, 162, 172, 172, 172, 176, 180, 185, 190, 194, 200, 204, 210, 213, 281, 281, 281, 292, 293, 309, 366, 367, 373, 374, 384, 384, 517, 519, 521, 521, 522, 552], "ζ = 1/4*": [16, 17, 38, 51, 53, 78, 78, 82, 116, 124, 126, 134, 141, 148, 149, 157, 160, 161, 171, 176, 176, 178, 184, 187, 195, 196, 198, 205, 213, 220, 260, 283, 284, 284, 291, 296, 368, 373, 381, 383, 406, 418, 510, 520, 521, 521, 522, 531], "ζ = 1/2": [33, 33, 35, 35, 68, 68, 98, 98, 105, 105, 141, 141, 144, 144, 151, 151, 160, 160, 174, 174, 179, 179, 184, 184, 195, 195, 208, 208, 229, 229, 252, 252, 287, 287, 290, 290, 371, 371, 382, 382, 474, 474, 478, 478, 520, 520, 521, 521]}, "(0, 0, ζ)": {"ζ = 0": [0, 0, 0, 62, 64, 68, 69, 81, 99, 122, 137, 140, 141, 143, 151, 156, 161, 162, 171, 172, 172, 176, 181, 185, 192, 192, 200, 204, 210, 213, 281, 281, 282, 292, 293, 309, 366, 367, 373, 374, 384, 384, 517, 519, 520, 521, 521, 554], "ζ = 1/4*": [24, 43, 45, 75, 77, 81, 85, 88, 108, 113, 134, 135, 136, 146, 148, 154, 158, 165, 169, 173, 183, 183, 184, 187, 196, 196, 197, 211, 218, 221, 259, 264, 270, 282, 287, 304, 368, 375, 404, 412, 420, 423, 506, 508, 515, 518, 519, 536], "ζ = 1/2": [49, 49, 79, 79, 97, 97, 98, 98, 105, 105, 131, 131, 131, 131, 154, 154, 157, 157, 177, 177, 178, 178, 187, 187, 194, 194, 228, 228, 237, 237, 237, 237, 256, 256, 296, 296, 372, 372, 463, 463, 470, 470, 484, 484, 485, 485, 518, 518]}}, "density_of_states": {"bin_width_cm-1": 40, "percent_of_modes": [1, 8, 12, 16, 18, 9, 7, 5, 0, 5, 4, 4, 9, 3]}, "mean_frequency_cm-1": 240, "mean_frequency_by_element_cm-1": {"Ag": 207, "F": 251}, "debye_temperature_of_the_mean_frequency_K": 460, "widest_gap_cm-1": 56, "branch_groups": [{"branches": 36, "range_cm-1": [0, 309], "kinetic_energy_percent": {"F": 70, "Ag": 30}}, {"branches": 12, "range_cm-1": [365, 555], "kinetic_energy_percent": {"F": 89, "Ag": 11}}], "zero_point_energy_meV_per_atom": 44.6, "vibrational_free_energy_meV_per_atom": {"50 K": 44, "100 K": 41, "200 K": 26, "298 K": 2, "600 K": -112, "1000 K": -323}, "vibrational_entropy_J_per_K_mol_atoms": {"50 K": 2.6, "100 K": 8.6, "200 K": 19.6, "298 K": 27.8, "600 K": 43.9, "1000 K": 56.4}, "isochoric_heat_capacity_J_per_K_mol_atoms": {"50 K": 5.3, "100 K": 12.3, "200 K": 19.1, "298 K": 21.8, "600 K": 24.1, "1000 K": 24.6}, "isochoric_specific_heat_at_298_K_J_per_g_K": 0.529, "mean_on_site_force_constant_N_per_m": {"Ag": 373, "F": 94}, "rms_displacement_along_one_axis_at_298_K_Å": {"Ag": 0.087, "F": 0.142}, "rms_displacement_along_one_axis_at_0_K_Å": {"Ag": 0.035, "F": 0.072}, "rms_displacement_by_axis_at_298_K_Å": {"Ag": {"a": 0.085, "b": 0.088, "c": 0.087}, "F": {"a": 0.144, "b": 0.142, "c": 0.139}}}, "structure": {"cell": {"a": 5.692, "b": 7.921, "c": 5.509}, "sites": [["Ag", "4a", 0, 0, 0], ["F", "4c", 0.0149, 0.25, 0.0894], ["F", "8d", 0.2076, 0.0446, 0.7047]], "relaxed_in": "r²SCAN", "starting_structure": "a calculated one from the Alexandria database"}, "ground_state": {"method": "r²SCAN", "program": "dft", "energy_above_hull_meV_per_atom": 0, "magnetic_order": "antiferromagnetic"}, "notes_on_the_results": {"notes": ["The zone's boundary is listed only where a wave doubles the cell. The softest mode there has 64% of its kinetic energy on Ag and 36% on F, and moves the atoms mostly along a.", "The forces are those of its calculated antiferromagnetic order at 0 K.", "The remaining notes are on the crystal's structure and ground state.", "Without a U, the gap in r²SCAN of a compound with moments on an open d shell can be several times too narrow."]}, "run_times": {"this_property": ["r²SCAN single point, 63 runs (spin-polarised): from 29 s (16 atoms, 256 k-points) to 2.1 min (32 atoms, 128 k-points) on 16 vCPUs (AMD EPYC), summing to 95 min.", "PBEsol+U single point (16 atoms, 36 k-points, spin-polarised): 12 s on 4 vCPUs (AMD EPYC).", "PBEsol+U single point, 2 runs (16 atoms, spin-polarised): 10 s (180 k-points) and 13 s (192 k-points) on 16 vCPUs (AMD EPYC).", "PBEsol+U relaxation (16 atoms, 72 k-points, spin-polarised, 7 steps): 14 s on 16 vCPUs (AMD EPYC).", "PBEsol+U single point with band energies, 3 runs (16 atoms, 180 k-points, spin-polarised): from 12 s (bands at 10 k-points) to 21 s (bands at 166 k-points) on 16 vCPUs (AMD EPYC), summing to 48 s.", "PBEsol+U DFPT permittivity and Born charges with their ground state (16 atoms, 96 k-points, 245-point k-mesh for the density and further k-points of its own for the field's response, spin-polarised): 4.5 min on 16 vCPUs (AMD EPYC).", "phonopy, phonon spectrum and thermal properties from given force constants (16 atoms): 4 s on 4 vCPUs (AMD EPYC).", "phonopy, phonon density of states from given force constants (16 atoms): 3 s on 4 vCPUs (AMD EPYC).", "phonopy, phonon dispersion from given force constants (16 atoms): 2 s on 4 vCPUs (AMD EPYC).", "Together these used 27 vCPU-hours."]}}